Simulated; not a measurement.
{"formula": "Ni2MnS6", "space_group": "C2/m", "property": "orbital make-up of the electronic states", "method": {"name": "r²SCAN+rVV10, with Löwdin's projections of the states", "program": "our DFT code", "known_error": "In our tests on 61 crystals, our DFT code and VASP agreed within 0.05 eV on a centre and 1 point on a share nine times in ten, but another choice of orbitals often changes a share by 10 to 60% of itself, and typically moves a centre by 0.1 eV, or by 0.3 for an early metal's d and 0.7 for a metal's p."}, "notes": ["Our DFT code projects the states on free atoms' orbitals, made orthogonal by Löwdin's method, and our own script averages over energy, so counts and shares are approximate.", "A shell's centre is the mean energy of the middle 80% of its filled states, over all its element's atoms, and its marks are the means around their 10% and 90% points. Its count includes its share of the bonds, so a formally empty shell has one too.", "Energies are from the valence-band top, and states are counted down to −12 eV, or −17 for S 3p. A shell may have gaps between its marks, so its centre is a mean and needn't be a level. Weight in a distant band can pull a mark far out, and the centre too.", "The shares of the highest filled and the lowest empty state are means over any states that are degenerate with them. Those within 0.3 eV can differ, since a flatter band nearby can outweigh that state.", "The rest of the states lies in shells that aren't named, such as most elements' outer s, or in no orbital, as between the atoms. Most metals' empty p shells aren't projected on, so their neighbours' counts and shares take in part of that weight.", "The remaining notes are on the crystal's structure and ground state.", "r²SCAN+rVV10 can choose the wrong magnetic order, or give one to a crystal that really has none."], "caution": "The crystal's structure or ground state is in some doubt; see the notes after the results.", "structure": {"cell": {"a": 11.296, "b": 3.313, "c": 9.464, "beta": 116.48}, "sites": [["Ni", "4i", 0.333, 0, 0.6661], ["Mn", "2a", 0, 0, 0], ["S", "4i", 0.015, 0, 0.2531], ["S", "4i", 0.3164, 0, 0.4218], ["S", "4i", 0.3387, 0, 0.9098]], "relaxed_in": "r²SCAN+rVV10", "starting_structure": "a calculated one from the Alexandria database"}, "values": {"filled_shells": {"Ni 3d": {"electrons_per_atom": 8.4, "centre_eV": -3.35, "lower_mark_eV": -5.2, "upper_mark_eV": -1.9}, "Mn 3d": {"electrons_per_atom": 5.3, "centre_eV": -3.65, "lower_mark_eV": -5.4, "upper_mark_eV": -2.0}, "S 3p": {"electrons_per_atom": 4.5, "centre_eV": -3.57, "lower_mark_eV": -6.0, "upper_mark_eV": -1.1}}, "shares_within_0.3_eV_of_the_valence_band_top_percent": {"S 3p": 95, "Ni 3d": 2, "Mn 3d": 1, "the rest": 2}, "shares_within_0.3_eV_of_the_conduction_band_bottom_percent": {"S 3p": 50, "Ni 3d": 33, "Mn 3d": 12, "the rest": 5}, "shares_of_the_highest_filled_state_percent": {"S 3p": 99, "the rest": 1}, "shares_of_the_lowest_empty_state_percent": {"S 3p": 50, "Ni 3d": 32, "Mn 3d": 13, "the rest": 5}}, "ground_state": {"method": "r²SCAN+rVV10", "program": "our DFT code", "energy_above_hull_meV_per_atom": 96, "magnetic_order": "antiferromagnetic"}, "notes_on_the_results": {"notes": ["The remaining notes are on the crystal's structure and ground state.", "In its magnetic order, a distortion shifts atoms by up to 0.01 Å, which is averaged out in the structure that is given.", "Calculated moments can open a gap as narrow as this crystal's in one that is really a metal, as r²SCAN's do in TaSe₂, though a real gap may also be wider."]}, "run_times": {"this_property": ["Our DFT code, r²SCAN+rVV10 single point with density of states (36 atoms, 100 k-points, 336-point k-mesh for the density of states, spin-polarised): 9.6 min on 16 vCPUs (AMD EPYC)."]}}